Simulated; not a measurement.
{"formula": "Rb2SnTeS2", "space_group": "C2/m", "property": "refractive index and optical absorption", "method": {"name": "r²SCAN+rVV10 by independent particles, moved to HSE06's gap, without excitons, local fields, phonons or spin–orbit coupling", "program": "dft", "known_error": "In our tests on 54 crystals with direct gaps over 1.2 eV, it missed the refractive index measured below the gap by 3% on average, while Abbe numbers were about a quarter too high, and absorption near the edge was often only half the measured."}, "notes": ["If p, d or f levels of Te form a band edge, spin–orbit coupling mixes them, which can brighten a weak or forbidden transition, though not one that parity forbids, and can shrink the spread between polarisations.", "The onsets share the error of HSE06's gap. In our tests on 150 semiconductors to which it gave 1 to 4 eV, HSE06 missed the measured gap by 0.3 eV on average, and was up to about 1 eV too narrow in ionic ones.", "Coordinates of k are in the reciprocal axes of the conventional cell.", "The remaining notes are on the crystal's structure and ground state.", "The gap in r²SCAN+rVV10 is typically 20 to 30% too narrow, by our tests."], "caution": "Some of these results are doubtful; see the notes after them.", "values": {"refractive_index_at_long_wavelengths": 2.11, "electronic_permittivity": 4.46, "refractive_index_at_589_nm": 2.25, "refractive_index_at_589_nm_by_polarisation": {"along b": 2.06, "at 54° from a": 2.18, "at 17° from c": 2.5}, "birefringence_at_long_wavelengths": 0.313, "birefringence_at_589_nm": 0.439, "abbe_number": null, "onset_of_direct_absorption_at_1_per_μm_eV": 2.83, "onset_above_band_gap_eV": 0.36, "onset_of_direct_absorption_at_10_per_μm_eV": 3.22, "direct_absorption_at_589_nm_per_μm": 0, "efficiency_of_an_ideal_solar_cell_0.5_μm_thick_by_direct_absorption_percent": 5.8}, "structure": {"cell": {"a": 14.165, "b": 7.183, "c": 10.35, "beta": 126.28}, "sites": [["Rb", "4i", 0.0734, 0, 0.3634], ["Rb", "4i", 0.2732, 0, 0.1436], ["Sn", "4i", 0.377, 0, 0.8097], ["Te", "4i", 0.3973, 0, 0.5682], ["S", "4g", 0, 0.2453, 0], ["S", "4i", 0.1963, 0, 0.7701]], "relaxed_in": "r²SCAN+rVV10", "starting_structure": "a calculated one from the Open Quantum Materials Database"}, "ground_state": {"method": "r²SCAN+rVV10", "program": "dft", "energy_above_hull_meV_per_atom": 5, "magnetic_order": "none"}, "notes_on_the_results": {"notes": ["Every transition is moved up by 0.56 eV, which makes the least direct gap 2.72 eV, as in HSE06. The band gap in HSE06 is 2.47 eV, and without phonons nothing is absorbed between the two.", "The transition across r²SCAN+rVV10's least direct gap, at the zone-boundary point k = (1, 0, −0.5), is forbidden or nearly so: its Kane energy 2|p|²/m is under 0.01 eV. The first transition at that point whose mean Kane energy is 1 eV or more lies 1.40 eV higher.", "Some polarisation reaches 1 per μm at 2.81 eV, and at 3.03 eV all of them do, a spread of 0.22 eV. The first polarisation lies at 7° from a and the last at 52° from c, 68° apart.", "Up to 10 eV, the mean ε₂, smoothed by 0.1 eV, has peaks of 4.0 at 4.0 eV, 6.7 at 6.7 eV and 7.2 at 7.5 eV.", "The mean index rises by 0.1434 from 656 to 486 nm, for an Abbe number of 8.7, which doesn't count, since the crystal absorbs at or near those wavelengths.", "Sunlight (AM1.5G) offers 6.6 mA/cm² above the band gap of 2.47 eV, of which a film 500 nm thick on a mirror, with no reflection at its front, absorbs 2.9 by direct transitions. With only the radiative loss of a perfect absorber with that gap, a film's efficiency would be 5.8%.", "Spin–orbit coupling, which is left out, narrows the least direct gap by 0.13 eV, and may move the onsets by as much.", "The remaining notes are on the crystal's structure and ground state.", "The crystal's relaxation began in space group P-1 with 12 atoms in the primitive cell, and ended within 0.03 Å of the higher symmetry of space group C2/m."]}, "run_times": {"this_property": ["HSE06 single point with band energies (12 atoms, 36 k-points, bands at 8 k-points): 32 s on 32 vCPUs (Intel Xeon).", "r²SCAN+rVV10 single point with independent-particle optics (12 atoms, 48 k-points, 133 bands, k·p interpolation between the k-points): 45 s on 16 vCPUs (Intel Xeon).", "r²SCAN+rVV10 single point with independent-particle optics (12 atoms, 48 k-points, 1 k-point for the optics, 25 empty bands): 25 s on 16 vCPUs (Intel Xeon).", "Together these used 36 vCPU-minutes."]}}